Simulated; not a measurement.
{"formula": "MnCu7", "space_group": "Fm-3m", "property": "vacancy", "of": {"defect": "Mn vacancy", "charge": 0}, "method": {"name": "r²SCAN supercell, relaxed in a fixed cell", "program": "dft", "known_error": "In 25 pure metals the vacancy's energy was 0.3 eV from the measured one on average and up to 1.1 eV off; no alloy or metallic compound was checked, and of magnetic compounds only two oxides, whose O vacancies were 0.3 and 0.9 eV too high."}, "notes": ["It is in an antiferromagnetic supercell of 64 atoms that repeats every 10.2 Å.", "In the compound the chemical potential of Mn is at most its element's, and wherever it is lower, the vacancy costs less by as much.", "The remaining notes are on the crystal's structure and ground state.", "r²SCAN can give a metal moments that are too large, or that the real one lacks, and can choose the wrong order."], "caution": "The crystal's structure or ground state is in some doubt; see the notes after the results.", "values": {"formation_energy_with_its_atom_put_in_its_element_eV": 1.03, "the_same_with_no_atom_moved_eV": 1.13, "element_as": "antiferromagnetic δ-Mn (space group Im-3m, lower in r²SCAN than its usual form)", "change_of_net_moment_muB": 4.4}, "structure": {"cell": {"a": 7.248}, "sites": [["Mn", "4a", 0, 0, 0], ["Cu", "4b", 0.5, 0.5, 0.5], ["Cu", "24d", 0, 0.25, 0.25]], "relaxed_in": "r²SCAN", "starting_structure": "an ordered model of a disordered alloy, made by putting other elements into a structure from the Materials Project or the Crystallography Open Database and relaxing it with the learned potential PET-OMat"}, "ground_state": {"method": "r²SCAN", "program": "dft", "energy_above_hull_meV_per_atom": 37, "magnetic_order": "antiferromagnetic"}, "notes_on_the_results": {"notes": ["Relaxing moves the nearest atoms: 12 Cu by 0.05 Å inwards on average.", "The final run's finer k-points lowered the vacancy's energy by 0.11 eV, which is included. A learned potential (PET-OMat) gave DFT its first guess, and found no other low minimum by pushing the atoms around this vacancy.", "The remaining notes are on the crystal's structure and ground state.", "In its magnetic order, a distortion strains the crystal by up to 0.5%, which is averaged out in the structure that is given."]}, "run_times": {"this_property": ["The learned potential PET-OMat, relaxations of a supercell with a vacancy (63 atoms, 1 defect position): 31 s on 16 vCPUs (AMD EPYC).", "r²SCAN relaxation in a fixed cell, 2 runs (3×3×3 k-mesh, spin-polarised, 4 steps): 65 s (64 atoms) and 68 s (63 atoms) on 16 vCPUs (AMD EPYC).", "r²SCAN single point, 3 runs (spin-polarised): from 27 s (16 atoms, 800 k-points) to 2.8 min (63 atoms, 200 k-points) on 16 vCPUs, summing to 4.5 min.", "r²SCAN single point (16 atoms, 108 k-points, spin-polarised): 19 s on 4 vCPUs (AMD EPYC).", "Together these used 2.0 vCPU-hours.", "Its runs, timed or not, include those on the perfect crystal, but not any shared ones behind its element's energy."]}}